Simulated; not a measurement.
{"property": "core-level binding energies and their shifts (XPS)", "surface": "bare Pd(111)", "species": "What this step leaves on the surface.", "step": "Dissociative adsorption, on bare Pd(111): ZnEt₂ dissociates at its bond to Et", "equation": "ZnEt₂ → ZnEt* + Et*", "notation": "A star marks what is bound to the surface. Et is ethyl.", "molecules": ["ZnEt₂, diethylzinc (DEZ)"], "structure_from": "r²SCAN+rVV10 in our DFT code relaxed it, after a search with a learned potential. In that functional the step's energy is -2.71 eV, where a negative one is downhill. That doesn't show that the step occurs, and the product may have lower forms.", "series": ["Core levels after a step on several surfaces: ZnEt₂ dissociates at its bond to Et, changing the surface"], "slab": "The slab was cut from the bulk crystal, with 4 atomic layers. The lowest 2 are held at the bulk's places. Here its cell has 64 Pd, Zn, 4 C and 10 H in all, on 1.05 nm², which makes 0.95 of the added species per nm².", "definition": "A binding energy is the energy that takes one electron out of that atom's core shell, with the other electrons relaxed and the nuclei held, as in the main line of an X-ray photoelectron spectrum (XPS). It counts from the Fermi level. For a shift from a gas, the clean face's work function is added. A shift is this line less the other, so that a positive one is a higher binding energy. Its initial-state part is the change in the depth of the shell's Kohn–Sham level without a hole, and its final-state part is the rest, which is negative where the hole is better screened. Satellites, multiplets and vibrations are left out.", "method": "Plane-wave PAW DFT in VASP 6.6.1, in r²SCAN, RPBE and PBEsol, all on that one structure, with a cutoff of 450 eV, real-space projectors, Gaussian smearing of 0.15 eV, a shifted 3×3 mesh, and the Coulomb kernel cut off across the vacuum. The PAW files are Pd, Zn, C and H. Each energy is the difference of two self-consistent total energies, with and without the hole (ΔSCF). The hole is spherical and has no spin, and the rest of the core is frozen. The runs have no spin. The electron goes to the Fermi level. Our own classical correction, for a charge and its mirror image with the calculated dipole, takes out the repulsion of the hole's periodic images. Charges are Bader's, from critic2, and count the hole's own. They're only a rough guide to a shift, since a hole makes its atom's basin swell, and the border between two atoms of one element moves easily. So a species' gain of Bader electrons overstates what the hole draws from the slab, most of all where its atom is bonded to the surface. A bond here is a distance within about 0.4 Å of the sum of two covalent radii.", "scale": "The calculation gives only differences, so each functional is made to match one measured line of each element, which no shift depends on: Zn 2p3/2 at 1021.8 eV from the Fermi level in zinc (as given by the X-Ray Data Booklet); C 1s at 290.84 eV in CH4 gas (as given by Wang and Chong, 2025); Pd 3d5/2 at 335.08 eV from the Fermi level in palladium (as given by NIST Technical Note 1289).", "known_errors": "Our lab check was on faces of metals, clean and with atoms or small molecules. r²SCAN missed 19 measured shifts of the substrate's own top atoms by 0.07 eV on average, or 20% of their mean size (RPBE by 0.06 eV and PBEsol by 0.06 eV), and by 0.1 at most, and had the right sign in 15 of the 15 of 0.2 eV or more. It missed 34 binding energies by 0.20 eV on average, or 0.05% (RPBE by 0.26 eV and PBEsol by 0.27 eV), and by 0.7 at most. In a change of those from one species or surface to another it missed by 0.29 eV, or 23% of the changes' mean size. That met our own marks. It had no case like this one, with such a species on this sort of substrate, so these values' errors may be larger. The scale of Zn is set in a metallic crystal, and carries over to other materials less well. On such scales r²SCAN's binding energies of gases were off from measurements by -0.1 to +0.1 eV for Sn, -1.2 to -0.3 eV for Ti, -1.1 to -0.3 eV for Cr, +0.3 to +0.4 eV for Fe and +0.2 to +0.9 eV for Co (at most 0.3%), and no other element was tested. A distance between such a line and another element's has that error too, and shifts between like compounds should be surer. On the molecules by which we chose the PAW files, r²SCAN's shifts differed on average from those of all-electron PySCF, whose whole core relaxes, by 0.14 eV for Zn (6%; 3 molecules; 0.29 eV in the final-state part alone), 0.05 eV for C (1%; 10 molecules; 0.03 eV in the final-state part alone) and 0.12 eV for Pd (in a shift of only 0.0; 2 molecules; 0.01 eV in the final-state part alone). In tests on Al, Cu or Ru, a line moved by 0.02 eV on average and 0.07 at most with the holes twice as far apart, at the same coverage (6 holes, in PBEsol); by 0.01 eV on average and 0.02 at most with a finer k-mesh (6 holes, in PBEsol); by 0.04 eV on average and 0.14 at most with a cutoff of 600 eV and exact projectors (6 holes, in r²SCAN). At the top of a tall species the holes' distance moved one by 0.11 eV. No thicker slab of a metal was tested. No shift of a surface species from a free molecule was checked against measurements, and such a one also has the error of the face's vacuum level. The lines are for this coverage, and include the field of the species in the other cells. In three PBEsol tests outside metals, a quarter of the coverage moved a line by 0.14 to 0.37 eV, or 14 to 27% of the species' change to the vacuum level. A line also depends on its structure: bonds 0.02 Å shorter moved one molecule's Hf 4f by 0.22 eV.", "substrate": {"about": "Its own lines are of a hole in a supercell of 64 atoms of the bulk crystal, at the slab's calculated lattice. The scales' crystals have lattices of their own, so even a pure metal's line can differ a little from the one that sets its scale.", "binding_energy_eV": {"Pd 3d5/2": {"r²SCAN": 335.09, "RPBE": 335.09, "PBEsol": 335.09}}, "clean_face's_work_function_eV": {"r²SCAN": 5.28, "RPBE": 5.08, "PBEsol": 5.4}, "work_function_with_the_species_in_r²SCAN_eV": 4.75}, "lines": [{"line": "Zn 2p3/2", "atom": "Zn1", "which_is": "Zn in C2H5Zn, bonded to C, and to 3 Pd of the surface", "atoms_like_it_with_itself": 1, "bond_lengths_ang": {"C": [1.96], "surface Pd": [2.49, 2.52, 2.54]}, "height_over_the_clean_face's_outermost_heavy_atom_ang": 1.9, "binding_energy_eV": {"r²SCAN": 1020.72, "RPBE": 1020.76, "PBEsol": 1020.72}, "shifts": [{"from": "free ZnEt2's Zn bonded to 2 C", "eV": {"r²SCAN": -2.42, "RPBE": -2.45, "PBEsol": -2.25}, "initial-state_part_in_r²SCAN_eV": 0.58, "final-state_part_in_r²SCAN_eV": -3.0}], "in_r²SCAN": {"bader_charge_without_and_with_the_hole_e": [0.61, 0.99], "species'_gain_of_bader_electrons_with_the_hole": 0.7, "correction_for_the_hole's_images_already_included_eV": -0.01}}, {"line": "C 1s", "atom": "C2", "which_is": "C in C2H5, bonded to 2 H and C, and to Pd of the surface", "atoms_like_it_with_itself": 1, "bond_lengths_ang": {"H": [1.09, 1.09], "C": [1.51], "surface Pd": [2.04]}, "height_over_the_clean_face's_outermost_heavy_atom_ang": 2.2, "binding_energy_eV": {"r²SCAN": 283.11, "RPBE": 283.18, "PBEsol": 283.22}, "shifts": [{"from": "free ZnEt2's C bonded to 2 H, C and Zn", "eV": {"r²SCAN": -1.06, "RPBE": -1.18, "PBEsol": -1.0}, "initial-state_part_in_r²SCAN_eV": 1.98, "final-state_part_in_r²SCAN_eV": -3.04}], "in_r²SCAN": {"bader_charge_without_and_with_the_hole_e": [-0.06, -1.04], "species'_gain_of_bader_electrons_with_the_hole": 0.83, "correction_for_the_hole's_images_already_included_eV": -0.01}}, {"line": "C 1s", "atom": "C3", "which_is": "C in C2H5Zn, bonded to 2 H, C and Zn", "atoms_like_it_with_itself": 1, "bond_lengths_ang": {"H": [1.09, 1.09], "C": [1.53], "Zn": [1.96]}, "height_over_the_clean_face's_outermost_heavy_atom_ang": 3.8, "binding_energy_eV": {"r²SCAN": 282.86, "RPBE": 283.0, "PBEsol": 283.01}, "shifts": [{"from": "free ZnEt2's C bonded to 2 H, C and Zn", "eV": {"r²SCAN": -1.31, "RPBE": -1.36, "PBEsol": -1.2}, "initial-state_part_in_r²SCAN_eV": 1.03, "final-state_part_in_r²SCAN_eV": -2.34}], "in_r²SCAN": {"bader_charge_without_and_with_the_hole_e": [-0.3, -1.11], "species'_gain_of_bader_electrons_with_the_hole": 0.65, "correction_for_the_hole's_images_already_included_eV": -0.13}}, {"line": "C 1s", "atom": "C4", "which_is": "C in C2H5, bonded to 3 H and C", "atoms_like_it_with_itself": 1, "bond_lengths_ang": {"H": [1.1, 1.1, 1.1], "C": [1.51]}, "height_over_the_clean_face's_outermost_heavy_atom_ang": 2.8, "binding_energy_eV": {"r²SCAN": 283.81, "RPBE": 283.85, "PBEsol": 283.75}, "shifts": [{"from": "free ZnEt2's C bonded to 3 H and C", "eV": {"r²SCAN": -1.28, "RPBE": -1.41, "PBEsol": -1.26}, "initial-state_part_in_r²SCAN_eV": 1.15, "final-state_part_in_r²SCAN_eV": -2.43}], "in_r²SCAN": {"bader_charge_without_and_with_the_hole_e": [-0.02, -1.13], "species'_gain_of_bader_electrons_with_the_hole": 0.54, "correction_for_the_hole's_images_already_included_eV": -0.04}}, {"line": "C 1s", "atom": "C5", "which_is": "C in C2H5Zn, bonded to 3 H and C", "atoms_like_it_with_itself": 1, "bond_lengths_ang": {"H": [1.09, 1.09, 1.1], "C": [1.53]}, "height_over_the_clean_face's_outermost_heavy_atom_ang": 3.7, "binding_energy_eV": {"r²SCAN": 283.88, "RPBE": 283.98, "PBEsol": 283.87}, "shifts": [{"from": "free ZnEt2's C bonded to 3 H and C", "eV": {"r²SCAN": -1.2, "RPBE": -1.27, "PBEsol": -1.14}, "initial-state_part_in_r²SCAN_eV": 0.71, "final-state_part_in_r²SCAN_eV": -1.91}], "in_r²SCAN": {"bader_charge_without_and_with_the_hole_e": [0.02, -1.09], "species'_gain_of_bader_electrons_with_the_hole": 0.49, "correction_for_the_hole's_images_already_included_eV": -0.15}}, {"line": "Pd 3d5/2", "atom": "Pd6", "which_is": "surface Pd bonded to 9 Pd, and to Zn of the species", "atoms_like_it_with_itself": 3, "bond_lengths_ang": {"Pd": "2.73 to 2.79", "species Zn": [2.52]}, "height_over_the_clean_face's_outermost_heavy_atom_ang": 0.0, "binding_energy_eV": {"r²SCAN": 335.12, "RPBE": 335.08, "PBEsol": 335.06}, "shifts": [{"from": "the substrate's own line", "eV": {"r²SCAN": 0.04, "RPBE": 0.0, "PBEsol": -0.02}, "initial-state_part_in_r²SCAN_eV": -0.27, "final-state_part_in_r²SCAN_eV": 0.31}], "in_r²SCAN": {"bader_charge_without_and_with_the_hole_e": [-0.12, 0.09], "range_of_the_like_atoms'_initial-state_shifts_from_this_one_eV": [-0.01, 0.05], "correction_for_the_hole's_images_already_included_eV": 0.0}}, {"line": "Pd 3d5/2", "atom": "Pd7", "which_is": "surface Pd bonded to 9 Pd, and to C of the species", "atoms_like_it_with_itself": 1, "bond_lengths_ang": {"Pd": "2.74 to 2.86", "species C": [2.04]}, "height_over_the_clean_face's_outermost_heavy_atom_ang": 0.1, "binding_energy_eV": {"r²SCAN": 335.99, "RPBE": 335.88, "PBEsol": 335.83}, "shifts": [{"from": "the substrate's own line", "eV": {"r²SCAN": 0.9, "RPBE": 0.79, "PBEsol": 0.74}, "initial-state_part_in_r²SCAN_eV": 0.35, "final-state_part_in_r²SCAN_eV": 0.55}], "in_r²SCAN": {"bader_charge_without_and_with_the_hole_e": [0.07, 0.2], "correction_for_the_hole's_images_already_included_eV": 0.0}}], "agreement_of_the_functionals": {"shifts_whose_sign_they_agree_on": 6, "shifts_whose_sign_they_disagree_on": 0, "other_shifts_within_0.1_eV_of_zero_in_one_or_more": 1, "their_mean_span": "0.15 eV, or 13% of the shifts' mean size"}, "clean_face's_top_atoms'_binding_energies_in_r²SCAN_eV": ["Pd bonded to 9 Pd, 0.0 Å deep: 334.83", "Pd bonded to 12 Pd, 2.2 Å deep: 335.02"], "structure": {"about": "In Å, with z along the outward normal. The atoms with lines are numbered, and the rest of the species and the slab's nearest atoms follow.", "cell_ang": [[11.004, 0.0, 0.0], [-5.502, 9.529, 0.0], [0.0, 0.0, 22.0]], "atoms": ["Zn1 0.00 0.00 0.00", "C2 2.77 3.17 0.24", "C3 0.69 -0.22 1.82", "C4 3.89 3.99 0.83", "C5 2.00 -0.99 1.77", "Pd6 0.00 -1.61 -1.94", "Pd7 2.76 3.18 -1.80", "H 1.87 -1.99 1.34", "H 2.75 -0.49 1.15", "H 2.43 -1.12 2.76", "H 0.82 0.78 2.24", "H -0.07 -0.74 2.41", "H 3.82 3.96 1.93", "H 4.87 3.60 0.56", "H 3.84 5.04 0.53", "H 1.77 3.56 0.50", "H 2.83 2.11 0.50", "Pd -1.38 0.80 -1.91", "Pd 1.40 0.80 -1.96", "Pd -1.37 -3.97 -1.94", "Pd 5.52 3.17 -1.95", "Pd 1.38 -3.97 -1.94", "Pd -2.75 -1.59 -1.93", "Pd 0.00 -3.19 -4.20", "Pd -1.37 -0.79 -4.19", "Pd 0.00 3.18 -1.93", "Pd 2.76 -1.59 -1.93", "Pd 4.13 0.79 -1.94", "Pd 1.37 5.56 -1.94", "Pd 1.38 -0.80 -4.20", "Pd 4.12 3.96 -4.18", "Pd 2.76 1.60 -4.19", "Pd 1.39 3.96 -4.17"]}, "run_times": ["the ground state of a slab in VASP, in PBEsol and then RPBE and then r²SCAN (79 atoms): 1,838 s on 16 vCPUs (Intel Xeon).", "a core hole of a slab in VASP, in PBEsol and then RPBE and then r²SCAN, 7 runs (79 atoms): 1,384 to 3,067 s each on 16 vCPUs (AMD EPYC)."]}